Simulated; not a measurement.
{"formula": "Tl2SrSnCl6", "space_group": "R3", "property": "relaxed structure and formation energy", "method": {"name": "r²SCAN+rVV10", "program": "our DFT code"}, "notes": ["A learned potential took the relaxation's first steps, and DFT finished it. No distortion of lower symmetry was looked for, except any that an order of spins or orbitals brings, so the crystal may be unstable against one.", "The values with spin–orbit coupling rest on a further run, with no atom moved. All the others leave it out. In our tests on six compounds, our DFT code and VASP differed by 0.01 eV per atom on average in the coupling's effect on the formation energy.", "The hull is built from a list of measured and predicted phases of these elements, in the same method. Most of those were relaxed by a learned potential and then loosely by DFT, which in a few left the potential's cell as it was.", "Without spin–orbit coupling, which lowers free atoms of Tl, Pb, Bi and Po, the cohesive energy is too high.", "A label such as Tl1 counts that element's sites, in the structure's order.", "Our list of phases has no other structure of this formula, so none was compared.", "Without spin–orbit coupling, the gap in r²SCAN+rVV10 of a halide of Tl or Pb is typically about 10% too narrow.", "With spin–orbit coupling a gap in r²SCAN+rVV10 is usually too narrow, so it needn't be nearer the real one than the gap without."], "caution": "Some of these results are doubtful; see the notes after them.", "values": {"formation_energy_eV_per_atom": -1.676, "energy_above_hull_meV_per_atom": 69, "cohesive_energy_eV_per_atom": 3.47, "band_gap_eV": 3.4, "gap_is_direct": true, "least_direct_gap_eV": 3.4, "density_g_per_cm3": 4.38, "volume_Å3_per_atom": 31.37, "magnetic_order": "none", "formation_energy_with_spin_orbit_eV_per_atom": -1.635, "band_gap_with_spin_orbit_eV": 3.25, "least_direct_gap_with_spin_orbit_eV": 3.25, "dimensions_of_bonding": 3, "is_polar": true, "nearest_neighbours_Å": {"Sn–Cl": 2.75, "Sr–Cl": 2.86, "Tl–Cl": 3.14}, "neighbours": {"Tl1": "6 Cl (3 at 3.17 and 3 at 3.25 Å)", "Tl2": "6 Cl (3 at 3.14 and 3 at 3.27 Å)", "Sr": "6 Cl (3 at 2.86 and 3 at 2.88 Å) [SrCl₆ octahedron, angles 82 to 103°]", "Sn": "6 Cl (3 at 2.75 and 3 at 2.90 Å) [SnCl₆ octahedron, angles 82 to 107°]", "Cl1": "1 Sr at 2.86 Å, 1 Sn at 2.90 Å and 2 Tl at 3.14 and 3.17 Å", "Cl2": "1 Sn at 2.75 Å, 1 Sr at 2.88 Å and 2 Tl at 3.25 and 3.27 Å"}, "lowest_mixture_of_other_formulas": [{"formula": "TlSr2Cl5", "space_group": "P2_1/c", "share_of_atoms": 0.4, "formation_energy_eV_per_atom": -2.512, "structure_is_from": "the Materials Project"}, {"formula": "Tl3SnCl5", "space_group": "P4_1", "share_of_atoms": 0.36, "formation_energy_eV_per_atom": -1.229, "structure_is_by_analogy": true}, {"formula": "TlSn2Cl5", "space_group": "I4/mcm", "share_of_atoms": 0.24, "formation_energy_eV_per_atom": -1.239, "structure_is_by_analogy": true}], "energy_above_that_mixture_meV_per_atom": 69}, "structure": {"cell": {"a": 7.859, "c": 17.593}, "sites": [["Tl", "3a", 0, 0, 0], ["Tl", "3a", 0, 0, 0.5004], ["Sr", "3a", 0, 0, 0.2378], ["Sn", "3a", 0, 0, 0.7377], ["Cl", "9b", 0.0777, 0.3748, 0.7984], ["Cl", "9b", 0.0918, 0.7234, 0.307]], "relaxed_in": "r²SCAN+rVV10", "before_relaxation": {"source": "a calculated one from the Alexandria database", "space_group": "R3", "cell": {"a": 7.805, "c": 19.535}, "sites": [["Tl", "3a", 0, 0, 0], ["Tl", "3a", 0, 0, 0.4986], ["Sr", "3a", 0, 0, 0.2164], ["Sn", "3a", 0, 0, 0.7149], ["Cl", "9b", 0.0767, 0.353, 0.7882], ["Cl", "9b", 0.0832, 0.7276, 0.2903]]}}, "notes_on_the_results": {"notes": ["The crystal's relaxation moved far from the starting structure.", "Through its 6 Cl, Tl1 shares a face with 1 Sr, edges with 3 Sn, and corners with 6 Tl (Tl–Cl–Tl 112 to 118°) and 3 Sr. Through its 6 Cl, Tl2 shares a face with 1 Sn, edges with 3 Sr, and corners with 6 Tl (Tl–Cl–Tl 112 to 118°) and 3 Sn. Through its 6 Cl, Sr shares a face with 1 Tl, edges with 3 Tl, and corners with 3 Tl and 6 Sn. Through its 6 Cl, Sn shares a face with 1 Tl, edges with 3 Tl, and corners with 3 Tl and 6 Sr.", "The formation energy is relative to hcp Tl, fcc Sr (ferromagnetic in r²SCAN+rVV10, unlike the real metal; the moments lower that metal by about 8 meV per Sr atom), grey Sn and Cl₂ molecules.", "No moments survive from a start with parallel spins.", "The band gap is direct, at the zone-boundary point k = (0, 0, 1.5). Here k is in the reciprocal axes of the conventional cell."], "on_the_method": {"known_error": "On compounds with a large volume per atom in our tests, it missed measured formation enthalpies by 0.06 eV per atom and volumes by 1.7% on average. Its competing phases and elements may have used any of our builds. Put on one zero, their energies agreed within 0.13 meV per atom in nine of ten, but about one magnetic run in fifty ended in another state."}}, "run_times": {"relaxation_and_ground_state": ["The learned potential PET-MAD, first guess at the structure, which DFT may not use (10 atoms): 11 s on 4 vCPUs (AMD EPYC).", "Our DFT code, r²SCAN+rVV10 single point, 2 runs (10 atoms, 3×3×3 k-mesh): 7 s and 15 s (spin-polarised) on 4 vCPUs (Intel Xeon).", "Our DFT code, r²SCAN+rVV10 relaxation, 2 runs (10 atoms, 3×3×3 k-mesh): 10 s (2 steps) and 23 s (9 steps) on 4 vCPUs (Intel Xeon).", "Our DFT code, r²SCAN+rVV10 relaxation (10 atoms, 5×5×5 k-mesh, 2 steps): 8 s on 16 vCPUs (Intel Xeon).", "Our DFT code, r²SCAN+rVV10 single point with band energies (10 atoms, 3×3×3 k-mesh, bands at 48 k-points): 9 s on 16 vCPUs (Intel Xeon).", "Our DFT code, r²SCAN+rVV10 single point with band energies (10 atoms, 3×3×3 k-mesh, bands at 3 k-points): 10 s on 4 vCPUs (Intel Xeon).", "Our DFT code, r²SCAN+rVV10+SOC single point with band energies, 2 runs (10 atoms, 3×3×3 k-mesh): 11 s (with a search for the band edges over many further k-points) and 12 s (bands at 8 k-points) on 16 vCPUs (Intel Xeon).", "Together these used 16 vCPU-minutes."]}}